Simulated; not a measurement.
{"formula": "YMgInAl", "space_group": "Pmmm", "property": "optical response and colour of a metal", "method": {"name": "r²SCAN", "program": "dft", "known_error": "In our tests on 21 metals, its reflectance near 633 nm missed the measured one by 4 percentage points in the median, but by 19 to 28 in copper, TiN and AuAl₂, and in an earlier test by 38 in VN."}, "notes": ["The spectrum is that of independent particles, without local fields or spin–orbit coupling. The free electrons' damping isn't calculated, but taken as 0.1 eV. The transitions between bands are smeared by 0.1 eV, and their lifetimes, which would smooth peaks and dips, are left out.", "A reflectance is a flat surface's at normal incidence, and the colour is that of its mirror reflection in daylight. They and ε are means over polarisations. The film is free-standing and has that mean ε, and the sunlight is AM1.5G. The sphere is far smaller than the wavelength, and a value for a range is a mean over photon energy.", "The lowest plasmon is taken as the first energy at which ε₁ rises through zero with an ε₂ under 2, or under 5 if that zero is sharp. The strongest peak of energy loss can lie far higher. Over 8 eV ε₁ often grazes zero, so the plasmon can be many eV wide, and another zero could have counted. Its energy hasn't been tested against measurement."], "values": {"unscreened_plasma_energy_of_free_electrons_eV": 5.05, "least_unscreened_plasma_energy_over_polarisations_eV": 4.93, "polarisation_of_plasmon_and_onset": "none, as they are those of the mean ε", "lowest_plasmon_eV": 12.95, "interband_onset_eV": null, "reflectance_percent": {"450 nm": 65, "550 nm": 64, "633 nm": 61, "650 nm": 60}, "permittivity_at_633_nm": {"ε1": 0.0, "ε2": 31}, "interband_ε2": {"0.5 eV": 23, "0.75 eV": 22, "1 eV": 18, "1.25 eV": 17, "1.5 eV": 26, "2 eV": 31, "3 eV": 11, "5 eV": 8.0}, "plasmonic_quality_−ε1/ε2_at_633_nm": 0.0, "colour_CIELAB": {"L*": 84, "a*": -2, "b*": -1, "C*": 2}, "sunlight_absorbed_by_an_opaque_piece_percent": 40, "daylight_through_a_10_nm_film_percent": 15, "width_of_hyperbolic_range_eV": 0.0, "absorption_of_a_small_sphere_in_water_um2_per_um3": {"400 to 700 nm": 13, "700 to 1350 nm": 5.1}, "mean_interband_ε2_from_800_to_2500_nm": 21}, "structure": {"cell": {"a": 4.414, "b": 4.461, "c": 4.542}, "sites": [["Y", "1a", 0, 0, 0], ["Mg", "1g", 0, 0.5, 0.5], ["In", "1d", 0.5, 0, 0.5], ["Al", "1f", 0.5, 0.5, 0]], "relaxed_in": "r²SCAN", "starting_structure": "a calculated one from the Alexandria database"}, "ground_state": {"method": "r²SCAN", "program": "dft", "energy_above_hull_meV_per_atom": 51, "magnetic_order": "none"}, "notes_on_the_results": {"notes": ["The free electrons' plasma energy is 5.05 eV (5.1 along a, 5.1 along b and 4.9 along c). The mean ε₁ first rises through zero at 1.11 eV, but with an ε₂ of 19 that is too damped to count as a plasmon. The lowest zero that is sharp, or has little loss, is the plasmon at 12.95 eV.", "Up to 8 eV, the mean ε₂ of the transitions between bands has a local peak of 32 at 1.8 eV. It is already over 1 at 0.3 eV, the lowest energy that is looked at, so no onset is given. A clear window, in which it stays under 1 just above the plasmon, is looked for only where the plasmon lies under 5 eV.", "At 633 nm, by axis, ε is 0.37 + 26i along a, 0.72 + 32i along b and −1.1 + 36i along c. Depending on the polarisation, it reflects 58% along a, 61% along b and 63% along c, a contrast of 5 points.", "The absorption of a small sphere of it in water has no strong, clear peak between 0.5 and 5 eV, but rises to 65 μm² per μm³ by 5 eV. The sphere's plasmon needs ε₁ near −3.5 and a small ε₂.", "From 1.02 eV to 1.26 eV, ε₁ is negative for one polarisation and positive for another, and that is the widest of several such stretches. But to count as hyperbolic it has to be larger in size than ε₂ in both, and no such range is 0.05 eV wide. Within that stretch it comes nearest at 1.13 eV, where ε is −5.3 + 20i along a, 2.5 + 18i along b and 5.5 + 20i along c."]}, "run_times": {"this_property": ["r²SCAN single point with independent-particle optics (4 atoms, 686 k-points, 51 bands, k·p interpolation between the k-points): 35 s on 4 vCPUs (AMD EPYC)."]}}